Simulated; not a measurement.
{"material": "Pd on β-Ga₂O₃(010)", "family": "contacts to zinc oxide and gallium oxide", "design": {"semiconductor": "beta-Ga2O3", "face": "(010)", "contact": "Pd"}, "name": "Pd on β-Ga₂O₃(010)", "semiconductor": "beta-Ga2O3", "semiconductor_face": "(010)", "contact": "Pd", "contact_structure": "fcc", "contact_space_group": "Fm-3m", "spin": "none, so any magnetic order is left out", "terminating_element": null, "segregated_element": null, "method": "Periodic cells of alternating semiconductor and contact, each with two interfaces and its own orientation of the contact, which takes the strain. The learned potential PET-MAD chose each cell's endings and arrangement. The DFT code then relaxed all but the semiconductor's middle in r²SCAN (PAW, 480 eV). A barrier joins r²SCAN's Fermi level to the bulk's HSE06 band edges through the electrostatic potential in that middle. It and the interface energy are means of the cell's two interfaces. The interface energy is against the bulk semiconductor and the strained contact, whose strain energy is the learned potential's, at the chemical potentials given, which are in the middle of any range that is left free, and against the pure element for any added atoms. That with no reservoir has each cell at the potentials that favour it least, of those that the two crystals allow. A relaxation has settled once its forces are under 0.12 eV/Å and the next step promises under 0.03 eV, or once they are under 0.35 eV/Å and two steps have gained under 0.03 eV.", "check_against_measurements": {"summary": "This method failed its comparison with measurements on such contacts. Against published electron barriers of 28 contacts on ZnO and β-Ga₂O₃, it was 0.57 eV off (root mean square), and 0.28 eV too low on average. The difference between two contacts was 0.75 eV off, which is worse than the 0.25 eV of predicting none, as it makes barriers vary with the metal far more than measured ones do. Compounds and interface energies are unchecked. That comparison came before the search was made to favour stoichiometric faces, and a rerun of most of its cases was still worse than predicting none. The calculated gaps of ZnO and β-Ga₂O₃ are only 2.50 and 4.19 eV, against a measured 3.35 (as quoted in Allen's thesis, University of Canterbury, 2008) and 4.88 (as quoted by Mock et al., Physical Review B 96, 245205, 2017), so hole barriers are probably too low. So these values are this method's, and aren't known to be a real contact's.", "properties": {}}, "notes": ["with one cell, the barrier is that of the arrangement found, and another search could give a different one", "every interface is clean and at 0 K; the search lets the outer 3 to 4 Å of each crystal mix, which for a reactive metal can take up most or all of the contact, as that may be only 11 Å thick", "the search is short and can miss the lowest arrangement, and the barriers have no image lowering or band bending", "the k-mesh is shifted to leave out the zone's centre, so states at a band's very edge aren't sampled; a negative barrier means that the Fermi level lies in the band, and its size is rough", "in choosing the cells, any more or less O than a stoichiometric face has was priced at whichever end of the semiconductor's range of chemical potentials favours it least"], "caution": "Some of these results are doubtful; see the notes after them.", "electron_barrier_eV": 1.43, "hole_barrier_eV": 2.76, "hse06_band_gap_eV": 4.19, "interface_energy_J_per_m2": 2.08, "interface_energy_with_no_reservoir_J_per_m2": 2.08, "values_are": "means over the cells", "cells_without_a_result": 0, "barrier_standard_error_eV": 0.27, "barrier_standard_error_is": "from the 0.27 eV by which such a contact's cells usually scatter", "chemical_potentials_against_the_elements_eV": {"Ga": -2.61, "O": -1.74, "Pd": 0.0}, "cells": [{"contact_face": "(110)", "contact_strains_percent": [5.1, 1.5], "area_angstrom2": 69.1, "formula": "Ga68O102Pd60", "electron_barrier_eV": 1.43, "hole_barrier_eV": 2.76, "interface_energy_J_per_m2": 2.08, "k_mesh": [6, 2, 1], "largest_force_eV_per_angstrom": 0.077, "relaxation_settled": true, "thickest_mixed_layer_angstrom": 0.0, "contact_atoms": 60, "contact_atoms_over_3.6_angstrom_from_the_semiconductors": 46, "structure_from_the_learned_potential": {"lattice_angstrom": [[5.808, 0.0, 0.0], [2.884, 11.902, 0.0], [-1.454, 1.99, 40.034]], "species": ["Pd", "Pd", "Pd", "Pd", "Pd", "Pd", "Pd", "Pd", "Pd", "Pd", "Pd", "Pd", "Pd", "Pd", "Pd", "Pd", "Pd", "Pd", "Ga", "O", "O", "O", "Ga", "O", "O", "O", "Ga", "Ga", "O", "Ga", "O", "Ga", "Ga", "Ga", "O", "O", "O", "O", "Ga", "O", "O", "O", "O", "O", "Ga", "O", "Ga", "Ga", "O", "O", "Ga", "O", "Ga", "Ga", "O", "Ga", "O", "O", "Ga", "Ga", "Ga", "Ga", "O", "O", "O", "O", "O", "O", "Ga", "Ga", "Ga", "Ga", "O", "O", "O", "O", "O", "O", "Ga", "Ga", "Ga", "Ga", "O", "O", "O", "O", "O", "O", "Ga", "Ga", "Ga", "Ga", "O", "O", "O", "O", "O", "O", "Ga", "Ga", "Ga", "Ga", "O", "O", "O", "O", "O", "O", "Ga", "Ga", "Ga", "Ga", "O", "O", "O", "O", "O", "O", "Ga", "Ga", "Ga", "Ga", "O", "O", "O", "O", "O", "O", "Ga", "Ga", "Ga", "Ga", "O", "O", "O", "O", "O", "O", "Ga", "Ga", "Ga", "Ga", "O", "O", "O", "O", "O", "O", "O", "O", "Ga", "O", "Ga", "O", "Ga", "Ga", "O", "O", "Ga", "Ga", "O", "Ga", "O", "O", "O", "O", "O", "Ga", "O", "O", "O", "O", "Ga", "Ga", "Ga", "O", "Ga", "O", "Ga", "Ga", "O", "O", "O", "Ga", "O", "O", "O", "Ga", "Pd", "Pd", "Pd", "Pd", "Pd", "Pd", "Pd", "Pd", "Pd", "Pd", "Pd", "Pd", "Pd", "Pd", "Pd", "Pd", "Pd", "Pd", "Pd", "Pd", "Pd", "Pd", "Pd", "Pd", "Pd", "Pd", "Pd", "Pd", "Pd", "Pd", "Pd", "Pd", "Pd", "Pd", "Pd", "Pd", "Pd", "Pd", "Pd", "Pd", "Pd", "Pd"], "cartesian_positions_angstrom": [[2.888, 5.023, -16.685], [5.777, 9.023, -16.683], [5.765, 5.023, -16.663], [2.872, 1.043, -16.634], [5.796, 1.067, -16.634], [2.855, 9.005, -16.646], [7.211, 7.052, -15.335], [4.342, 7.099, -15.319], [1.443, 3.102, -15.293], [7.232, 11.048, -15.27], [4.311, 3.021, -15.244], [4.288, 10.942, -15.243], [2.898, 5.164, -14.126], [5.765, 5.083, -14.073], [5.838, 9.023, -14.064], [5.874, 1.104, -13.993], [2.802, 8.999, -13.985], [2.769, 0.969, -13.952], [4.396, 11.048, -12.429], [5.796, 5.941, -12.189], [2.873, 10.004, -12.183], [2.852, 5.901, -12.165], [4.336, 1.114, -12.076], [5.846, 9.852, -12.082], [5.846, 2.136, -12.079], [2.789, 2.181, -12.058], [5.717, 7.796, -11.98], [2.95, 4.053, -11.892], [4.371, 11.905, -10.749], [7.383, 10.021, -10.734], [7.152, 8.024, -10.706], [2.885, 6.98, -10.702], [5.791, 4.917, -10.667], [1.303, 1.9, -10.651], [4.288, 0.035, -10.626], [4.477, 7.873, -10.592], [1.54, 3.902, -10.577], [4.219, 3.996, -10.524], [4.35, 10.832, -9.226], [2.73, 9.959, -9.174], [5.924, 9.827, -9.16], [2.837, 6.003, -9.128], [2.758, 2.077, -9.109], [5.854, 5.934, -9.121], [4.334, 1.088, -9.095], [5.947, 1.954, -9.108], [5.685, 7.863, -9.052], [2.976, 4.072, -9.015], [4.384, 11.833, -7.656], [4.3, 0.046, -7.592], [7.341, 10.028, -7.625], [7.107, 8.031, -7.615], [2.876, 7.039, -7.605], [5.81, 4.887, -7.6], [4.479, 7.925, -7.573], [1.362, 1.861, -7.599], [4.207, 3.997, -7.557], [1.577, 3.888, -7.584], [4.341, 10.83, -6.101], [4.351, 1.081, -6.068], [2.978, 4.069, -6.05], [5.704, 7.85, -6.057], [2.728, 9.949, -6.094], [5.965, 1.951, -6.085], [5.925, 9.839, -6.088], [2.766, 2.062, -6.084], [2.839, 6.003, -6.086], [5.852, 5.915, -6.078], [5.802, 4.873, -4.557], [2.89, 7.029, -4.557], [7.328, 10.013, -4.557], [1.364, 1.888, -4.557], [4.192, 3.996, -4.557], [4.5, 7.906, -4.557], [1.58, 3.888, -4.557], [7.111, 8.013, -4.557], [4.309, 0.045, -4.557], [4.382, 11.857, -4.557], [4.339, 10.824, -3.038], [4.352, 1.078, -3.038], [2.982, 4.062, -3.038], [5.709, 7.839, -3.038], [2.729, 9.947, -3.038], [5.962, 1.955, -3.038], [5.926, 9.839, -3.038], [2.766, 2.062, -3.038], [2.847, 5.996, -3.038], [5.844, 5.906, -3.038], [5.802, 4.873, -1.519], [2.89, 7.029, -1.519], [7.328, 10.013, -1.519], [1.364, 1.888, -1.519], [4.192, 3.996, -1.519], [4.5, 7.906, -1.519], [1.58, 3.888, -1.519], [7.111, 8.013, -1.519], [4.309, 0.045, -1.519], [4.382, 11.857, -1.519], [4.339, 10.824, 0.0], [4.352, 1.078, 0.0], [2.982, 4.062, 0.0], [5.709, 7.839, 0.0], [2.729, 9.947, 0.0], [5.962, 1.955, 0.0], [5.926, 9.839, 0.0], [2.766, 2.062, 0.0], [2.847, 5.996, 0.0], [5.844, 5.906, 0.0], [5.802, 4.873, 1.519], [2.89, 7.029, 1.519], [7.328, 10.013, 1.519], [1.364, 1.888, 1.519], [4.192, 3.996, 1.519], [4.5, 7.906, 1.519], [1.58, 3.888, 1.519], [7.111, 8.013, 1.519], [4.309, 0.045, 1.519], [4.382, 11.857, 1.519], [4.339, 10.824, 3.038], [4.352, 1.078, 3.038], [2.982, 4.062, 3.038], [5.709, 7.839, 3.038], [2.729, 9.947, 3.038], [5.962, 1.955, 3.038], [5.926, 9.839, 3.038], [2.766, 2.062, 3.038], [2.847, 5.996, 3.038], [5.844, 5.906, 3.038], [5.802, 4.873, 4.557], [2.89, 7.029, 4.557], [7.328, 10.013, 4.557], [1.364, 1.888, 4.557], [4.192, 3.996, 4.557], [4.5, 7.906, 4.557], [1.58, 3.888, 4.557], [7.111, 8.013, 4.557], [4.309, 0.045, 4.557], [4.382, 11.857, 4.557], [4.342, 10.831, 6.101], [4.352, 1.08, 6.069], [2.979, 4.069, 6.051], [5.705, 7.85, 6.057], [2.728, 9.949, 6.095], [5.966, 1.952, 6.084], [5.925, 9.84, 6.088], [2.767, 2.063, 6.085], [2.84, 6.004, 6.086], [5.853, 5.916, 6.077], [4.208, 3.998, 7.558], [1.578, 3.89, 7.584], [1.363, 1.862, 7.598], [4.48, 7.925, 7.571], [2.877, 7.039, 7.607], [7.109, 8.031, 7.617], [5.811, 4.888, 7.599], [7.343, 10.028, 7.626], [4.302, 0.046, 7.594], [4.385, 11.835, 7.655], [2.979, 4.073, 9.016], [5.686, 7.865, 9.05], [5.95, 1.956, 9.107], [4.337, 1.09, 9.095], [2.76, 2.078, 9.11], [5.858, 5.936, 9.12], [2.84, 6.004, 9.132], [5.926, 9.828, 9.162], [2.732, 9.961, 9.175], [4.351, 10.835, 9.225], [4.223, 3.999, 10.523], [1.543, 3.904, 10.577], [4.481, 7.872, 10.591], [4.292, 0.037, 10.626], [1.306, 1.903, 10.65], [5.795, 4.92, 10.666], [2.888, 6.983, 10.705], [7.156, 8.027, 10.71], [7.385, 10.024, 10.735], [4.374, 11.909, 10.749], [2.956, 4.055, 11.892], [5.721, 7.796, 11.98], [2.792, 2.184, 12.057], [5.848, 2.137, 12.078], [5.848, 9.859, 12.083], [4.338, 1.116, 12.076], [2.854, 5.902, 12.168], [2.878, 10.006, 12.18], [5.801, 5.941, 12.19], [4.398, 11.054, 12.429], [2.779, 0.987, 13.956], [2.81, 9.004, 13.98], [5.882, 1.121, 13.99], [5.845, 9.028, 14.057], [5.773, 5.089, 14.075], [2.903, 5.168, 14.129], [4.295, 10.95, 15.231], [4.317, 3.032, 15.252], [7.236, 11.057, 15.266], [1.448, 3.111, 15.302], [4.348, 7.104, 15.315], [7.216, 7.058, 15.333], [2.856, 9.014, 16.637], [5.797, 1.079, 16.631], [2.876, 1.056, 16.638], [5.765, 5.031, 16.667], [5.778, 9.032, 16.677], [2.888, 5.03, 16.693], [4.321, 7.019, 18.009], [7.225, 7.014, 18.015], [7.223, 10.995, 17.985], [4.329, 3.035, 17.992], [4.31, 10.992, 17.973], [1.426, 3.038, 18.005], [5.768, 9.011, 19.35], [2.865, 9.009, 19.335], [5.783, 1.067, 19.336], [5.774, 5.024, 19.358], [2.88, 1.066, 19.343], [2.874, 5.024, 19.369], [7.22, 10.994, 20.684], [4.312, 10.997, 20.672], [1.423, 3.042, 20.695], [7.226, 7.011, 20.681], [4.329, 3.043, 20.694], [4.318, 7.011, 20.686], [5.779, 1.068, 22.047], [2.884, 1.072, 22.042], [2.874, 5.014, 22.058], [2.867, 9.006, 22.017], [5.779, 5.018, 22.044], [5.77, 9.001, 22.015]]}, "structure_relaxed_in_r2scan": {"lattice_angstrom": [[5.808, 0.0, 0.0], [2.884, 11.902, 0.0], [-1.457, 1.963, 40.034]], "species": ["Pd", "Pd", "Pd", "Pd", "Pd", "Pd", "Pd", "Pd", "Pd", "Pd", "Pd", "Pd", "Pd", "Pd", "Pd", "Pd", "Pd", "Pd", "Ga", "O", "O", "O", "Ga", "O", "O", "O", "Ga", "Ga", "O", "Ga", "O", "Ga", "Ga", "Ga", "O", "O", "O", "O", "Ga", "O", "O", "O", "O", "O", "Ga", "O", "Ga", "Ga", "O", "O", "Ga", "O", "Ga", "Ga", "O", "Ga", "O", "O", "Ga", "Ga", "Ga", "Ga", "O", "O", "O", "O", "O", "O", "Ga", "Ga", "Ga", "Ga", "O", "O", "O", "O", "O", "O", "Ga", "Ga", "Ga", "Ga", "O", "O", "O", "O", "O", "O", "Ga", "Ga", "Ga", "Ga", "O", "O", "O", "O", "O", "O", "Ga", "Ga", "Ga", "Ga", "O", "O", "O", "O", "O", "O", "Ga", "Ga", "Ga", "Ga", "O", "O", "O", "O", "O", "O", "Ga", "Ga", "Ga", "Ga", "O", "O", "O", "O", "O", "O", "Ga", "Ga", "Ga", "Ga", "O", "O", "O", "O", "O", "O", "Ga", "Ga", "Ga", "Ga", "O", "O", "O", "O", "O", "O", "O", "O", "Ga", "O", "Ga", "O", "Ga", "Ga", "O", "O", "Ga", "Ga", "O", "Ga", "O", "O", "O", "O", "O", "Ga", "O", "O", "O", "O", "Ga", "Ga", "Ga", "O", "Ga", "O", "Ga", "Ga", "O", "O", "O", "Ga", "O", "O", "O", "Ga", "Pd", "Pd", "Pd", "Pd", "Pd", "Pd", "Pd", "Pd", "Pd", "Pd", "Pd", "Pd", "Pd", "Pd", "Pd", "Pd", "Pd", "Pd", "Pd", "Pd", "Pd", "Pd", "Pd", "Pd", "Pd", "Pd", "Pd", "Pd", "Pd", "Pd", "Pd", "Pd", "Pd", "Pd", "Pd", "Pd", "Pd", "Pd", "Pd", "Pd", "Pd", "Pd"], "cartesian_positions_angstrom": [[2.908, 5.081, -16.678], [5.786, 9.07, -16.671], [5.754, 5.078, -16.656], [2.852, 1.101, -16.63], [5.811, 1.126, -16.62], [2.839, 9.059, -16.626], [7.223, 7.071, -15.327], [4.33, 7.153, -15.298], [1.444, 3.166, -15.295], [7.22, 11.106, -15.284], [4.31, 3.059, -15.24], [4.299, 10.971, -15.219], [2.914, 5.167, -14.118], [5.759, 5.165, -14.087], [5.859, 9.038, -14.063], [5.874, 1.18, -14.005], [2.798, 9.097, -14.013], [2.769, 1.027, -13.949], [4.399, 11.041, -12.446], [5.774, 5.95, -12.173], [2.895, 9.964, -12.144], [2.819, 5.89, -12.147], [4.325, 1.104, -12.088], [5.851, 9.838, -12.067], [5.845, 2.114, -12.068], [2.784, 2.187, -12.036], [5.711, 7.803, -11.971], [2.954, 4.056, -11.88], [4.381, 11.902, -10.755], [7.383, 10.013, -10.734], [7.144, 8.014, -10.673], [2.884, 6.977, -10.695], [5.793, 4.92, -10.662], [1.307, 1.896, -10.652], [4.295, 0.025, -10.628], [4.47, 7.874, -10.574], [1.538, 3.899, -10.555], [4.224, 3.994, -10.509], [4.35, 10.836, -9.232], [2.729, 9.969, -9.168], [5.926, 9.832, -9.146], [2.837, 5.996, -9.12], [2.759, 2.067, -9.095], [5.852, 5.934, -9.112], [4.336, 1.076, -9.102], [5.953, 1.934, -9.105], [5.69, 7.865, -9.054], [2.974, 4.065, -9.015], [4.383, 11.832, -7.656], [4.3, 0.041, -7.592], [7.34, 10.024, -7.626], [7.11, 8.026, -7.605], [2.881, 7.031, -7.602], [5.808, 4.892, -7.596], [4.485, 7.915, -7.567], [1.364, 1.859, -7.599], [4.205, 4.002, -7.551], [1.576, 3.888, -7.573], [4.341, 10.834, -6.104], [4.351, 1.074, -6.073], [2.976, 4.064, -6.052], [5.708, 7.854, -6.06], [2.726, 9.957, -6.09], [5.968, 1.939, -6.081], [5.927, 9.845, -6.08], [2.764, 2.057, -6.076], [2.84, 5.999, -6.08], [5.85, 5.918, -6.072], [5.802, 4.873, -4.557], [2.89, 7.029, -4.557], [7.328, 10.013, -4.557], [1.364, 1.888, -4.557], [4.192, 3.996, -4.557], [4.5, 7.906, -4.557], [1.58, 3.888, -4.557], [7.111, 8.013, -4.557], [4.309, 0.045, -4.557], [4.382, 11.857, -4.557], [4.339, 10.824, -3.038], [4.352, 1.078, -3.038], [2.982, 4.062, -3.038], [5.709, 7.839, -3.038], [2.729, 9.947, -3.038], [5.962, 1.955, -3.038], [5.926, 9.839, -3.038], [2.766, 2.062, -3.038], [2.847, 5.996, -3.038], [5.844, 5.906, -3.038], [5.802, 4.873, -1.519], [2.89, 7.029, -1.519], [7.328, 10.013, -1.519], [1.364, 1.888, -1.519], [4.192, 3.996, -1.519], [4.5, 7.906, -1.519], [1.58, 3.888, -1.519], [7.111, 8.013, -1.519], [4.309, 0.045, -1.519], [4.382, 11.857, -1.519], [4.339, 10.824, 0.0], [4.352, 1.078, 0.0], [2.982, 4.062, 0.0], [5.709, 7.839, 0.0], [2.729, 9.947, 0.0], [5.962, 1.955, 0.0], [5.926, 9.839, 0.0], [2.766, 2.062, 0.0], [2.847, 5.996, 0.0], [5.844, 5.906, 0.0], [5.802, 4.873, 1.519], [2.89, 7.029, 1.519], [7.328, 10.013, 1.519], [1.364, 1.888, 1.519], [4.192, 3.996, 1.519], [4.5, 7.906, 1.519], [1.58, 3.888, 1.519], [7.111, 8.013, 1.519], [4.309, 0.045, 1.519], [4.382, 11.857, 1.519], [4.339, 10.824, 3.038], [4.352, 1.078, 3.038], [2.982, 4.062, 3.038], [5.709, 7.839, 3.038], [2.729, 9.947, 3.038], [5.962, 1.955, 3.038], [5.926, 9.839, 3.038], [2.766, 2.062, 3.038], [2.847, 5.996, 3.038], [5.844, 5.906, 3.038], [5.802, 4.873, 4.557], [2.89, 7.029, 4.557], [7.328, 10.013, 4.557], [1.364, 1.888, 4.557], [4.192, 3.996, 4.557], [4.5, 7.906, 4.557], [1.58, 3.888, 4.557], [7.111, 8.013, 4.557], [4.309, 0.045, 4.557], [4.382, 11.857, 4.557], [4.34, 10.833, 6.105], [4.351, 1.073, 6.074], [2.975, 4.063, 6.052], [5.708, 7.854, 6.06], [2.726, 9.956, 6.09], [5.968, 1.938, 6.082], [5.926, 9.844, 6.08], [2.764, 2.056, 6.076], [2.84, 5.999, 6.079], [5.849, 5.917, 6.072], [4.204, 3.999, 7.55], [1.575, 3.886, 7.573], [1.364, 1.856, 7.6], [4.484, 7.914, 7.567], [2.88, 7.029, 7.603], [7.109, 8.024, 7.605], [5.807, 4.89, 7.596], [7.34, 10.022, 7.627], [4.3, 0.039, 7.592], [4.382, 11.829, 7.658], [2.973, 4.062, 9.014], [5.69, 7.861, 9.054], [5.953, 1.93, 9.106], [4.336, 1.072, 9.103], [2.758, 2.063, 9.095], [5.851, 5.931, 9.112], [2.836, 5.994, 9.12], [5.925, 9.829, 9.148], [2.727, 9.966, 9.168], [4.348, 10.833, 9.234], [4.223, 3.989, 10.507], [1.538, 3.895, 10.554], [4.469, 7.869, 10.575], [4.294, 0.022, 10.63], [1.307, 1.891, 10.652], [5.793, 4.914, 10.661], [2.882, 6.973, 10.696], [7.142, 8.009, 10.672], [7.379, 10.009, 10.734], [4.38, 11.897, 10.758], [2.953, 4.052, 11.879], [5.711, 7.793, 11.971], [2.784, 2.183, 12.037], [5.845, 2.111, 12.067], [5.85, 9.834, 12.07], [4.325, 1.102, 12.089], [2.821, 5.885, 12.149], [2.892, 9.956, 12.143], [5.775, 5.94, 12.173], [4.395, 11.034, 12.448], [2.774, 1.031, 13.956], [2.8, 9.079, 14.007], [5.877, 1.176, 14.005], [5.864, 9.02, 14.06], [5.763, 5.154, 14.088], [2.915, 5.158, 14.12], [4.302, 10.958, 15.2], [4.315, 3.049, 15.246], [7.223, 11.09, 15.278], [1.447, 3.158, 15.303], [4.334, 7.141, 15.293], [7.227, 7.058, 15.334], [2.841, 9.046, 16.624], [5.812, 1.112, 16.616], [2.859, 1.085, 16.632], [5.754, 5.063, 16.657], [5.79, 9.056, 16.669], [2.91, 5.066, 16.683], [4.328, 7.061, 18.012], [7.233, 7.047, 18.035], [7.227, 11.035, 18.0], [4.332, 3.057, 17.997], [4.313, 11.024, 17.964], [1.432, 3.076, 18.011], [5.776, 9.045, 19.34], [2.878, 9.042, 19.329], [5.793, 1.092, 19.327], [5.779, 5.052, 19.346], [2.886, 1.093, 19.344], [2.883, 5.05, 19.356], [7.23, 11.024, 20.697], [4.319, 11.025, 20.683], [1.426, 3.065, 20.692], [7.233, 7.042, 20.695], [4.339, 3.07, 20.7], [4.324, 7.04, 20.691], [5.78, 1.097, 22.054], [2.887, 1.111, 22.035], [2.875, 5.035, 22.045], [2.868, 9.048, 22.014], [5.782, 5.052, 22.028], [5.773, 9.034, 22.004]]}}], "notes_on_the_results": {"notes": ["the valence edge is the highest level on the k-mesh, without spin–orbit coupling, so the gap and the hole barrier may be a little over this method's converged values"]}, "run_times": ["structure search with the learned potential PET-MAD (230 atoms): 1,284 s on 16 vCPUs (Intel Xeon).", "r²SCAN relaxation (230 atoms): 673 s on 16 vCPUs (AMD EPYC).", "r²SCAN single point (230 atoms): 372 s on 60 vCPUs (AMD EPYC)."]}